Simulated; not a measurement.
{"material": "amorphous Ti₀.₈La₀.₂O₁.₁₆N₀.₅ on 4H-SiC", "family": "amorphous insulators on GaN and silicon carbide", "design": {"channel": "4H-SiC", "host": "Ti", "guest": "La", "share": 0.2, "nitrogen": 0.3}, "what": "one cell of amorphous Ti₀.₈La₀.₂O₁.₁₆N₀.₅", "formula": "La8Ti32N20O46", "method": "Quenched from the melt with the learned potential PET-MAD, which also gave the vibrations, and relaxed with its cell in r²SCAN (our DFT code). The gap with vibrations is from one snapshot, so its difference from the gap at rest is noisy. A gap is at Γ. It passes over one filled level for every 20 anions, and up to as many empty ones that are spread over fewer than ten atoms. The optical permittivity is from r²SCAN in VASP.", "check_against_measurements": {"summary": "Barriers for holes were compared with 18 photoemission values from three groups, mostly of simple oxides on GaN. A change of insulator within one group's values was 0.63 eV off, against 1.03 eV for predicting no change, but among the metal oxides alone it was hardly better than predicting no change. Barriers for electrons failed the same check (1.6 eV off, no better than no change), and oxynitrides, the interface's own dipole and the other properties are unchecked.", "properties": {"barrier for holes": {"bar": "missed, with an error in a change of 0.63 eV, where 0.5 was allowed and predicting no change gives 1.03", "least_change_taken_as_resolved": "0.65 eV"}}, "failed": {"barrier for electrons": "an error in a change of 1.63 eV, against a bar of 0.50 and 1.60 for predicting no change"}}, "known_limit": "Against 12 measured cases on GaN and SiC, ten of this method's conduction edges were within about 0.8 eV, as often high as low. MgO's was about 3 eV too low, and that of an oxide of Al and Ti 1.5 eV too high. So a change in the barrier for electrons between insulators was no better than predicting none.", "caveats": ["By our own rule, a cell is partly crystallised if its cations' strongest Bragg peak is over half a perfect crystal's. Glassy ones have 0.15 to 0.4 of it, and some lie between.", "The hybrid's gaps of these glasses can miss those of real films by about 2 eV either way. Silica's is 9.9 eV against a measured 8.9 (Afanas'ev and Stesmans, 2000), and MgO's barriers on GaN are 2.3 eV for holes and 0.1 for electrons, against a measured 1.2 and 2.8 (Supardan and colleagues, 2019)."], "quench_ps": 14.7, "partly_crystallised": false, "gap_ev": {"r2scan": 2.463, "hse06": 3.334, "dielectric_dependent_pbe0": 3.436, "dielectric_dependent_pbe0_with_vibrations": 3.305}, "cations": {"La": {"anions_around": 7.625, "median_bond_angstrom": 2.518}, "Ti": {"anions_around": 5.375, "median_bond_angstrom": 1.96}}, "largest_force_left_ev_angstrom": 0.048, "structure_from_learned_potential": {"lattice_angstrom": [[11.084, 0.0, 0.0], [0.0, 11.084, 0.0], [0.0, 0.0, 11.084]], "sites_fractional": [["O", 0.0564, 0.8573, 0.7844], ["O", 0.8539, 0.8551, 0.3055], ["O", 0.6249, 0.7911, 0.5567], ["O", 0.3343, 0.4698, 0.3403], ["N", 0.3017, 0.8023, 0.2319], ["N", 0.3314, 0.2153, 0.7174], ["Ti", 0.7536, 0.0846, 0.0435], ["Ti", 0.1869, 0.1074, 0.2009], ["Ti", 0.2189, 0.8329, 0.7206], ["O", 0.3955, 0.2752, 0.9743], ["Ti", 0.632, 0.0383, 0.7654], ["O", 0.3732, 0.7764, 0.7649], ["N", 0.8324, 0.3036, 0.6307], ["Ti", 0.7364, 0.8357, 0.9239], ["Ti", 0.0776, 0.3403, 0.9008], ["O", 0.0954, 0.1071, 0.5803], ["Ti", 0.3105, 0.134, 0.861], ["Ti", 0.4937, 0.1248, 0.0651], ["N", 0.7634, 0.0418, 0.8697], ["O", 0.3517, 0.0617, 0.1433], ["La", 0.5566, 0.2827, 0.5762], ["Ti", 0.6384, 0.3546, 0.1006], ["Ti", 0.2729, 0.8262, 0.4021], ["O", 0.1154, 0.9677, 0.1241], ["N", 0.6438, 0.2129, 0.7562], ["N", 0.6723, 0.0202, 0.3857], ["Ti", 0.3747, 0.5437, 0.481], ["O", 0.1559, 0.1935, 0.9313], ["O", 0.168, 0.7409, 0.0134], ["N", 0.6808, 0.3204, 0.3905], ["La", 0.032, 0.0143, 0.9183], ["O", 0.1811, 0.0566, 0.3495], ["O", 0.9609, 0.1566, 0.7656], ["O", 0.1491, 0.6735, 0.7027], ["Ti", 0.7074, 0.9101, 0.2412], ["N", 0.2158, 0.4386, 0.8953], ["La", 0.1272, 0.4268, 0.2783], ["N", 0.4547, 0.8434, 0.0359], ["O", 0.7491, 0.9844, 0.6372], ["La", 0.2994, 0.093, 0.5367], ["N", 0.2774, 0.4795, 0.6047], ["O", 0.1033, 0.8185, 0.3463], ["O", 0.9187, 0.3952, 0.2861], ["Ti", 0.147, 0.8062, 0.1761], ["Ti", 0.5388, 0.2874, 0.8699], ["Ti", 0.3512, 0.4541, 0.0095], ["La", 0.9793, 0.978, 0.44], ["N", 0.6024, 0.0309, 0.1492], ["O", 0.4048, 0.942, 0.4047], ["N", 0.2619, 0.9738, 0.832], ["Ti", 0.2839, 0.3781, 0.7403], ["O", 0.8986, 0.1955, 0.9883], ["Ti", 0.9957, 0.6995, 0.7729], ["Ti", 0.8169, 0.2249, 0.8095], ["O", 0.597, 0.8634, 0.8202], ["O", 0.4599, 0.407, 0.7604], ["O", 0.272, 0.272, 0.2179], ["O", 0.0477, 0.6405, 0.1793], ["N", 0.7879, 0.1911, 0.1949], ["O", 0.0338, 0.4082, 0.0505], ["O", 0.9151, 0.1802, 0.4529], ["O", 0.4839, 0.4418, 0.1506], ["Ti", 0.6608, 0.4964, 0.4094], ["La", 0.5129, 0.6128, 0.7533], ["O", 0.6934, 0.587, 0.2793], ["O", 0.7171, 0.5512, 0.7553], ["O", 0.7921, 0.4255, 0.0825], ["O", 0.4167, 0.2425, 0.4227], ["Ti", 0.8544, 0.3318, 0.4324], ["O", 0.9824, 0.6165, 0.9114], ["La", 0.9048, 0.6628, 0.3546], ["Ti", 0.6607, 0.1646, 0.2969], ["N", 0.4798, 0.0717, 0.8905], ["Ti", 0.5626, 0.9314, 0.4795], ["O", 0.0449, 0.3691, 0.502], ["O", 0.8343, 0.7838, 0.7913], ["O", 0.2164, 0.8904, 0.5654], ["O", 0.533, 0.2403, 0.2049], ["Ti", 0.0053, 0.2359, 0.6145], ["O", 0.4223, 0.5841, 0.9507], ["N", 0.6131, 0.4354, 0.9437], ["Ti", 0.7689, 0.8273, 0.6347], ["N", 0.5738, 0.8175, 0.2648], ["Ti", 0.914, 0.2906, 0.1356], ["O", 0.9649, 0.561, 0.6711], ["O", 0.8676, 0.3894, 0.8483], ["O", 0.1005, 0.584, 0.4405], ["O", 0.2444, 0.5188, 0.1156], ["O", 0.0504, 0.2076, 0.1917], ["Ti", 0.4262, 0.8977, 0.8836], ["Ti", 0.8268, 0.4697, 0.661], ["Ti", 0.4418, 0.9063, 0.1912], ["Ti", 0.7599, 0.5071, 0.9291], ["O", 0.101, 0.3473, 0.7207], ["La", 0.5474, 0.6501, 0.126], ["N", 0.5306, 0.5053, 0.5225], ["O", 0.5166, 0.0388, 0.6008], ["O", 0.8986, 0.7953, 0.5452], ["N", 0.8057, 0.5064, 0.4928], ["O", 0.7069, 0.6724, 0.9734], ["Ti", 0.4062, 0.3279, 0.2819], ["Ti", 0.1074, 0.5117, 0.5816], ["O", 0.3518, 0.7056, 0.4739], ["Ti", 0.1083, 0.5931, 0.0301], ["N", 0.6378, 0.2191, 0.9995], ["N", 0.7888, 0.9116, 0.065]]}, "structure_after_r2scan": {"lattice_angstrom": [[11.151, 0.016, -0.028], [0.016, 11.05, 0.033], [-0.028, 0.033, 11.143]], "sites_fractional": [["O", 0.0601, 0.8546, 0.7865], ["O", 0.8537, 0.8576, 0.3055], ["O", 0.6291, 0.7922, 0.5564], ["O", 0.3358, 0.4683, 0.3384], ["N", 0.2993, 0.8055, 0.2338], ["N", 0.3316, 0.213, 0.7172], ["Ti", 0.7563, 0.0827, 0.0446], ["Ti", 0.1901, 0.1076, 0.2027], ["Ti", 0.2188, 0.8313, 0.7205], ["O", 0.3989, 0.2743, 0.9742], ["Ti", 0.6258, 0.0346, 0.7679], ["O", 0.3708, 0.7736, 0.7658], ["N", 0.8188, 0.3031, 0.6313], ["Ti", 0.7384, 0.8461, 0.9206], ["Ti", 0.0872, 0.3402, 0.8994], ["O", 0.0988, 0.113, 0.5767], ["Ti", 0.3121, 0.132, 0.8602], ["Ti", 0.4948, 0.1231, 0.0652], ["N", 0.7561, 0.0274, 0.8746], ["O", 0.3539, 0.062, 0.1451], ["La", 0.5635, 0.2817, 0.5761], ["Ti", 0.6403, 0.3549, 0.0989], ["Ti", 0.2711, 0.8267, 0.4036], ["O", 0.1145, 0.9714, 0.1247], ["N", 0.6379, 0.2091, 0.7613], ["N", 0.6714, 0.0207, 0.3886], ["Ti", 0.3734, 0.5418, 0.4796], ["O", 0.1597, 0.1895, 0.9322], ["O", 0.161, 0.7442, 0.0179], ["N", 0.6809, 0.324, 0.3872], ["La", 0.036, 0.0148, 0.9168], ["O", 0.1856, 0.0526, 0.3499], ["O", 0.9571, 0.1583, 0.7626], ["O", 0.1472, 0.6693, 0.7008], ["Ti", 0.7061, 0.9103, 0.2433], ["N", 0.224, 0.432, 0.8924], ["La", 0.1283, 0.4265, 0.2785], ["N", 0.4496, 0.8425, 0.0385], ["O", 0.7487, 0.987, 0.6433], ["La", 0.3031, 0.0904, 0.5384], ["N", 0.2758, 0.4757, 0.6004], ["O", 0.1024, 0.8184, 0.3462], ["O", 0.9198, 0.3952, 0.2852], ["Ti", 0.1459, 0.8091, 0.1778], ["Ti", 0.5389, 0.2913, 0.872], ["Ti", 0.354, 0.4562, 0.0134], ["La", 0.98, 0.983, 0.4332], ["N", 0.6047, 0.0337, 0.1536], ["O", 0.4066, 0.9392, 0.4071], ["N", 0.2629, 0.9726, 0.8278], ["Ti", 0.287, 0.3762, 0.7376], ["O", 0.901, 0.1817, 0.997], ["Ti", 0.9959, 0.6985, 0.7748], ["Ti", 0.8128, 0.2368, 0.7892], ["O", 0.5918, 0.8572, 0.8233], ["O", 0.4617, 0.4071, 0.7581], ["O", 0.2733, 0.2708, 0.2209], ["O", 0.0454, 0.6384, 0.1838], ["N", 0.7904, 0.1887, 0.1991], ["O", 0.035, 0.404, 0.0465], ["O", 0.9126, 0.1825, 0.4604], ["O", 0.4822, 0.4441, 0.1487], ["Ti", 0.6596, 0.4989, 0.4074], ["La", 0.5136, 0.6146, 0.7516], ["O", 0.6927, 0.5878, 0.2764], ["O", 0.7161, 0.5531, 0.7511], ["O", 0.7937, 0.4212, 0.0787], ["O", 0.4229, 0.2387, 0.4229], ["Ti", 0.8562, 0.3358, 0.4269], ["O", 0.9829, 0.6139, 0.9122], ["La", 0.9078, 0.6659, 0.3566], ["Ti", 0.6596, 0.164, 0.2951], ["N", 0.4785, 0.0667, 0.8929], ["Ti", 0.5626, 0.9312, 0.4817], ["O", 0.029, 0.3764, 0.5086], ["O", 0.8366, 0.7847, 0.789], ["O", 0.2171, 0.8895, 0.5662], ["O", 0.5338, 0.2426, 0.2029], ["Ti", 0.0048, 0.2356, 0.6128], ["O", 0.4194, 0.5857, 0.9497], ["N", 0.6122, 0.4392, 0.9445], ["Ti", 0.7738, 0.8311, 0.6332], ["N", 0.5733, 0.817, 0.2616], ["Ti", 0.9166, 0.2844, 0.1329], ["O", 0.9589, 0.5681, 0.6687], ["O", 0.862, 0.3902, 0.8443], ["O", 0.1024, 0.5832, 0.442], ["O", 0.2398, 0.518, 0.1132], ["O", 0.0529, 0.2089, 0.1989], ["Ti", 0.4248, 0.8937, 0.885], ["Ti", 0.8239, 0.4739, 0.6579], ["Ti", 0.4397, 0.905, 0.1928], ["Ti", 0.7599, 0.5089, 0.9284], ["O", 0.1016, 0.3498, 0.7203], ["La", 0.556, 0.6514, 0.1176], ["N", 0.5297, 0.5064, 0.5212], ["O", 0.5177, 0.0359, 0.6043], ["O", 0.9023, 0.8053, 0.542], ["N", 0.8041, 0.5087, 0.4905], ["O", 0.7126, 0.671, 0.9712], ["Ti", 0.4083, 0.3263, 0.2835], ["Ti", 0.1078, 0.5181, 0.586], ["O", 0.3503, 0.7045, 0.4729], ["Ti", 0.1025, 0.5952, 0.0365], ["N", 0.6379, 0.2184, 0.001], ["N", 0.7827, 0.9088, 0.0698]]}, "run_times": ["r²SCAN and HSE06 on the channel's crystal in our DFT code (8 atoms): 8 s on 16 vCPUs (Intel Xeon).", "melt, quench and vibrations of the glass with PET-MAD, 6 runs (106 atoms): 1,909 to 2,407 s each on 4 vCPUs (AMD EPYC).", "r²SCAN relaxation of the glass in our DFT code, 6 runs (106 atoms): 235 to 516 s each on 16 vCPUs (Intel Xeon).", "levels of the glass in our DFT code, once with HSE06 and twice with dielectric-dependent PBE0, 6 runs (106 atoms): 473 to 537 s each on 16 vCPUs (Intel Xeon).", "melt and quench of the insulator on the channel with PET-MAD, 10 runs (274 atoms): 665 to 1,667 s each on 16 vCPUs (AMD EPYC, Intel Xeon).", "r²SCAN relaxation of the stack in our DFT code, 10 runs (370 atoms): 268 to 507 s each on 16 vCPUs (Intel Xeon)."]}